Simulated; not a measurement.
{"film": "amorphous In–Ga–Zn oxide (In:Ga:Zn = 2:1:3)", "defect": "one H in an oxygen vacancy", "method": "Plane-wave PAW DFT in VASP 6.6.1, with the potentials In_d, Ga_d_GW, Zn, O and H, at 450 eV, in a periodic amorphous cell of about 72 metal atoms, made self-consistent at the one k-point (¼, ¼, ¼). Each run begins with a rough one in PBEsol, which in a charged cell gives a BRMIX warning, as it starts from neutral atoms. Every run is a single point at a structure that r²SCAN relaxed in our DFT code, in a cell that a learned potential had quenched. A defect's structure is a minimum from a search about one site. It needn't be the lowest there, nor its charge the stable one. The cell has one defect for about 100 O, and a uniform background cancels any charge. Its O are matched to the perfect film's by the least movement, which also names any vacant site, and a distance from the defect is from the nearest of that site and its H. r²SCAN and LAK are meta-GGAs, and HSE06 is a screened hybrid. A shift is a core electron's binding energy, as XPS sees it, less its element's mean in the perfect cell. An initial-state shift has no hole, and is that of the depth of r²SCAN's 1s level, for the metals too. A shift with the hole comes from the cost in total energy of taking an electron from one atom's O 1s, In 3d, Ga 2p or Zn 2p shell and out of the cell, while the valence electrons relax, without spin, and the atoms and the other core electrons are held. That cost less the 1s level's depth is set against its mean over eight O, or two atoms of that metal, drawn at random from the perfect cell, and the difference is added to the initial-state shift. A defect's cell is aligned with the perfect one on the levels of the half of the atoms that lie furthest from the defect. The atoms described are any hydroxyl's O, the nearest metal to any H on metal and, where electrons are trapped, the nearby metal or pair of metals whose spheres gain most s electrons in r²SCAN. Beside an H, those must also match the metals that hold the electrons in our DFT code. If that leaves no O or no metal, the most changed one is added, which is that within 4 Å whose 1s level the defect moves most, up or down. In, Ga and Zn count as bonded to O within 2.65, 2.35 and 2.5 Å, and to H within 2.45, 2.2 and 2.25, and H to O within 1.3.", "film's_making": "The film is modelled by 7 cubic, periodic and stoichiometric cells of 162 atoms, with no surface and no hydrogen of their own. A learned potential cooled each from a melt, at 10 K/ps from 1,900 to 700 K, at no pressure. 3 more of this film's cells were dropped for beginning to crystallise. r²SCAN relaxed the cells to zero pressure, though a cube keeps a shear stress of about 1 GPa, and aged them: it put a vacancy (neutral, and +2) or a proton at each O, or a hydride beside each metal atom, relaxed, undid that and relaxed again, and kept any form that was over 0.04 eV lower with no O–O or metal–metal bond. A wider search can still find lower ones. A sputtered or ALD film isn't made so, and its structure may differ.", "known_errors": "An initial-state shift can have the wrong sign beside a defect: in our first 450 or so defects, r²SCAN's hole added 0.4 to 1.0 eV at a hydroxyl, and took 0.3 to 1.0 eV from a metal with trapped electrons, 0.2 ± 0.1 from a hydride's metal and 0.1 ± 0.2 from an O beside a vacancy. Beside a charged defect that was alone, with no free carriers, the shifts would be roughly 0.2 eV higher for each positive charge and lower for each negative one, which can be 100% of them, and that isn't added. The few drawn atoms leave the zero of the shifts with a hole unsure by about 0.04 eV, or 8% of a shift of 0.5 eV. In five defects' cells, a cutoff of 600 eV or four k-points moved r²SCAN's shifts by at most 0.01 eV, or 2% of their mean size. Between gases, such shifts were within about 5% of those of PySCF with all electrons, though each metal had only two or three gases. No larger cell was tried, and no second code has repeated a film.", "lab_check": "Against hydroxyls' measured O 1s shifts in eight crystalline hydroxides and oxyhydroxides, r²SCAN's were 14% (0.16 eV) off on average, mostly too small, which passes our bar of 25%. LAK's and HSE06's were 12% off. In amorphous InGaZnO₄, ZnGa₂O₄ and ZnAl₂O₄, seven separations of O 1s from a metal's line, less the same in that metal's own oxide, were 92% (0.23 eV) off in r²SCAN, which misses that bar, though the sources themselves scatter by 0.1 to 0.3 eV. The shifts of metal–metal bonds in GaSe and InSe had the right sign and were 33% too small, but are too few for a test. No shift at a vacancy or a hydride was checked.", "series": "XPS shifts: single H atoms in oxygen vacancies in amorphous In–Ga–Zn oxide (In:Ga:Zn = 2:1:3)", "cell": {"name": "cell 7, site 80", "atoms_with_no_defect": "In24 Ga12 Zn36 O90", "side_Å": 12.76, "film's_density_g/cm³": 6.06}, "charge": "+1", "hydrogen_is": "H on metal", "metals_about_the_vacant_site_in_the_perfect_film": "GaZn2", "atoms_within_4_Å_of_the_defect_or_described_below,_by_their_numbers_in_this_cell,_xyz_in_Å": "the vacant site: 0.36 0.08 0.12; H 161: 0.00 0.00 0.00; Ga 33: -0.26 -1.28 -0.86; Zn 50: -0.03 1.07 1.67; Zn 65: 2.08 1.14 -0.60; O 133: 0.52 2.36 0.04; O 151: 2.75 -0.59 0.21; O 142: 0.57 -0.63 2.73; O 123: -1.96 -1.36 -1.59; O 156: -0.15 -2.86 0.12; Zn 64: 2.12 -1.44 1.92; O 146: 1.11 -1.91 -2.01; O 74: -1.05 1.60 -2.32; O 73: -1.72 1.92 1.99; Ga 34: -0.78 2.95 -1.13; O 121: 1.47 2.05 2.56; O 78: 2.08 0.98 -2.61; Zn 69: -3.27 -0.09 -1.04; In 16: 2.59 -2.61 -0.76; O 83: 3.32 2.38 0.34; Ga 35: -3.07 -1.84 1.77", "atoms": [{"line": "O 1s of atom 133", "is": "the most changed O within 4 Å", "neighbours_(and_how_many_O_each_metal_has)": "Ga at 1.85 Å (4 O), Zn at 2.08 Å (4 O), Zn at 2.15 Å (4 O), In at 2.17 Å (6 O)", "from_the_defect_Å": 2.29, "in_the_perfect_film": "Ga at 1.81 Å (4 O), Zn at 2.03 Å (4 O), In at 2.07 Å (5 O)", "moved_from_there_Å": 0.45, "initial-state_shift_in_r²SCAN_eV": 0.23, "of_which_the_change_from_the_perfect_film_eV": 0.6, "shift_with_the_hole_eV": {"r²SCAN": 0.19, "LAK": 0.17, "HSE06": 0.2}}, {"line": "Ga 2p of atom 33", "is": "the nearest metal to an H on metal", "neighbours": "O at 1.85, 1.86 and 1.90 Å; H at 1.57 Å; nearest metal Zn at 3.03 Å", "from_the_defect_Å": 1.57, "in_the_perfect_film": "O at 1.78, 1.84, 1.85 and 1.92 Å; nearest metal Zn at 3.04 Å", "moved_from_there_Å": 0.07, "initial-state_shift_in_r²SCAN_eV": 0.45, "of_which_the_change_from_the_perfect_film_eV": 0.61, "shift_with_the_hole_eV": {"r²SCAN": 0.28, "LAK": 0.27, "HSE06": 0.28}}], "other_atoms_within_4_Å": {"columns": "the atom (and its neighbours), its distance from the defect in Å, its initial-state shift in r²SCAN, and the change in that from the perfect film, in eV", "rows": ["Zn 50 (4 O and 1 H, was 4 O) 1.89 0.11 0.48", "Zn 65 (4 O) 2.14 0.33 0.53", "O 151 (InZn3) 2.47 0.23 0.30", "O 142 (InZn3, was Zn4) 2.71 -0.07 0.19", "O 123 (GaZn2) 2.87 0.18 0.12", "O 156 (InGaZn) 2.87 0.01 0.30", "Zn 64 (4 O) 2.93 0.24 0.03", "O 146 (In2GaZn) 2.99 0.44 0.03", "O 74 (InGaZn) 3.01 -0.24 -0.02", "O 73 (InZn2) 3.26 -0.77 -0.09", "Ga 34 (4 O) 3.26 0.02 0.18", "O 121 (In3Zn) 3.33 -0.48 -0.26", "O 78 (In2Zn2) 3.36 0.45 0.08", "Zn 69 (3 O) 3.43 0.57 0.05", "In 16 (5 O) 3.60 0.13 0.05", "O 83 (In2GaZn, was InGaZn) 3.75 0.08 0.07", "Ga 35 (5 O) 3.99 0.35 0.17"]}, "initial-state_shifts_in_r²SCAN_of_the_cell's_89_O": {"mean_change_from_the_perfect_film_of_the_11_within_4_Å_eV": 0.12, "greatest_eV": {"here": 0.9, "at_the_same_sites_in_the_perfect_film": 0.89}, "number_over_+0.8_eV": {"here": 1, "at_the_same_sites_in_the_perfect_film": 1}}, "rough_addition_to_the_shifts_beside_the_defect_if_it_were_alone,_with_no_background_or_free_carriers,_as_a_point_charge_in_the_film's_calculated_static_permittivity_eV": 0.18, "mean_seconds_for_one_hole_on_16_vCPUs,_with_the_last_two_starting_from_r²SCAN's_orbitals": {"the start in PBEsol": 182, "r²SCAN": 342, "LAK": 414, "HSE06": 2436}, "run_times": ["r²SCAN ground state, with core levels and field gradients, in VASP, 2 runs (162 atoms): 465 to 1,564 s each on 16 vCPUs (Intel Xeon).", "single points with a core hole in r²SCAN, then LAK, then HSE06, in VASP, 2 runs (162 atoms): 3,075 to 3,674 s each on 16 vCPUs (AMD EPYC, Intel Xeon).", "LAK ground state, with core levels and field gradients, in VASP (162 atoms): 563 s on 16 vCPUs (AMD EPYC).", "HSE06 ground state, with core levels and field gradients, in VASP (162 atoms): 3,421 s on 16 vCPUs (AMD EPYC)."]}